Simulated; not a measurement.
{"formula": "Y3Mg3PdPtCu", "space_group": "P-6", "property": "electric field gradients and quadrupole couplings", "method": {"name": "r²SCAN", "program": "our DFT code", "known_error": "These runs use's own PAW data, which differ from the ground state's."}, "notes": ["The gradients are for atoms at rest. Vzz is the tensor's principal value of largest size. A coupling is the size of eQVzz/h, for the isotope's tabulated quadrupole moment Q (Stone, IAEA, INDC(NDS)-0833, 2021).", "Spin–orbit coupling is left out, which can move the gradients at and beside Pt. In our tests it moved some heavy elements' by next to nothing, and Bi's in Bi₂Se₃ by over half.", "We haven't compared a gradient at Pt with measurement, so the known error doesn't cover it."], "caution": "Some of these results are doubtful; see the notes after them.", "structure": {"cell": {"a": 7.487, "c": 3.956}, "sites": [["Y", "3j", 0.0846, 0.3389, 0], ["Mg", "3k", 0.4246, 0.3338, 0.5], ["Pd", "1b", 0, 0, 0.5], ["Pt", "1d", "1/3", "2/3", 0.5], ["Cu", "1e", "2/3", "1/3", 0]], "relaxed_in": "r²SCAN", "starting_structure": "a calculated one from the Open Quantum Materials Database"}, "values": {"sites": {"Y": {"Vzz_1e21_V_per_m2": 4.14, "asymmetry": 0.47}, "Mg": {"Vzz_1e21_V_per_m2": -0.39, "asymmetry": 0.12, "isotope": "25Mg", "quadrupole_coupling_size_MHz": 1.9, "highest_NQR_line_MHz": 0.567}, "Pd": {"Vzz_1e21_V_per_m2": 7.6, "asymmetry": 0.0, "isotope": "105Pd", "quadrupole_coupling_size_MHz": 121, "highest_NQR_line_MHz": 36.4}, "Pt": {"Vzz_1e21_V_per_m2": 24.1, "asymmetry": 0.0, "Vzz_axis": "along c"}, "Cu": {"Vzz_1e21_V_per_m2": 0.58, "asymmetry": 0.0, "isotope": "63Cu", "quadrupole_coupling_size_MHz": 3.07, "highest_NQR_line_MHz": 1.54}}}, "ground_state": {"method": "r²SCAN", "program": "our DFT code", "energy_above_hull_meV_per_atom": 0, "magnetic_order": "none"}, "notes_on_the_results": {"notes": ["By Löwdin's projections in our DFT code, Pt's d orbitals hold 9.12 electrons, and dxy + dx²−y² − (dxz + dyz)/2 − dz² is +0.03, with z along the axis of Vzz. These counts move charge from anions to cations, so they compare only between sites with like neighbours, and to about 0.03 electron. A positive imbalance makes Vzz more positive, but uneven p orbitals, which aren't counted, often outweigh it.", "The gradient at Pd and Pt is what is left of large parts that cancel. In our repeats of gradients over 0.3 × 10²¹ V/m² that passed our other checks, our DFT code's and VASP's sizes differed by over a quarter at 3 of 36 sites of Pd.", "At Y, Mg, Pd and Cu, a coarser mesh of k-points may change the gradient by up to a quarter, or by 0.04 × 10²¹ V/m² where it is small."]}, "run_times": {"this_property": ["Our DFT code, r²SCAN single point with electric field gradients (9 atoms, 2,541 k-points): 2.2 min on 4 vCPUs (Intel Xeon).", "Our DFT code, r²SCAN single point with electric field gradients on a coarser k-mesh as a check (9 atoms, 1,200 k-points): 3.1 min on 4 vCPUs (Intel Xeon).", "Our DFT code, r²SCAN single point (9 atoms, 588 k-points): 41 s on 4 vCPUs (AMD EPYC).", "Together these used 24 vCPU-minutes."]}}